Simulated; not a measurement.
{"formula": "Ni2MnPtO8", "space_group": "P2/m", "property": "magnetocrystalline anisotropy and orbital moments", "method": {"name": "r²SCAN with spin–orbit coupling, by second variation with a local stand-in for r²SCAN's exchange–correlation kernel in the spins' response", "program": "dft", "known_error": "On 20 ferromagnetic metals in our tests, given their measured structures and orders, it had the measured easy direction for 15 and the anisotropy constant within a factor of two for 10, but another order can reverse its sign."}, "notes": ["The finest k-mesh has 3,200 points, with 74 empty bands and a smearing of 0.1 eV.", "An element's sites are numbered as they come in the structure.", "The remaining notes are on the crystal's structure and ground state.", "The magnetic orders were compared without spin–orbit coupling, which is strong on Pt, and can change which is lowest.", "r²SCAN+U can choose the wrong magnetic order, or give one to a crystal that really has none."], "caution": "The crystal's structure or ground state is in some doubt; see the notes after the results.", "structure": {"cell": {"a": 4.325, "b": 5.929, "c": 4.492, "beta": 90.73}, "sites": [["Ni", "2i", 0, 0.2457, 0], ["Mn", "1g", 0.5, 0, 0.5], ["Pt", "1h", 0.5, 0.5, 0.5], ["O", "2m", 0.2259, 0, 0.1678], ["O", "2n", 0.2233, 0.5, 0.1613], ["O", "4o", 0.2734, 0.2417, 0.665]], "relaxed_in": "r²SCAN+U (U = 2.4 eV on Ni and 1.7 eV on Mn)", "starting_structure": "a calculated one from the Alexandria database"}, "values": {"anisotropy_constant_MJ_per_m3": null}, "ground_state": {"method": "r²SCAN+U", "program": "dft", "energy_above_hull_meV_per_atom": 123, "magnetic_order": "ferrimagnetic"}, "notes_on_the_results": {"notes": ["None of the figures below is given as a value, since it is an oxide or a halide that comes out as a metal, which is often false and then spoils the anisotropy.", "Spin–orbit coupling is added to the collinear state by second variation. In r²SCAN the spin moments within atomic spheres are Ni 0.60, Mn 2.52, Pt −0.21, O1 −0.08, O2 −0.16, O3 −0.08 μB. This calculation leaves out the U, so its moments and gap differ from the ground state's. The net spin moment gives μ₀M = 0.30 T. The magnetic atoms are taken to be those of Ni and Mn.", "The easiest direction comes out as b. Spins along [−0.80 0 1] cost 0.194 meV per magnetic atom more, and along [403], the hardest, 1.365. The barrier between the first two is K = 0.81 MJ/m³, to within about 0.14 from the k-points and their smearing.", "Orbital moments within atomic spheres, in second variation, with the spins along b and then along [−0.80 0 1], and positive where parallel to the atom's spin: Ni 0.038 and 0.026; Mn −0.014 and −0.017; Pt 0.056 and −0.014; O2 0.015 and 0.004; O3 0.007 and 0.007 μB.", "The remaining notes are on the crystal's structure and ground state.", "The crystal comes out as a metal with its U, which suits insulators: a U favours moments, and an order of charges or orbitals that would open a gap can be missed."]}, "run_times": {"this_property": ["r²SCAN single point with force-theorem magnetic anisotropy, 2 runs (12 atoms, 400 k-points, spin-polarised): 57 s and 2.5 min (3,200-point k-mesh for the non-self-consistent bands) on 16 vCPUs (AMD EPYC).", "pymatgen, Ewald sums of magnetic dipoles: 2 s on 4 vCPUs (AMD EPYC).", "Together these used 56 vCPU-minutes."]}}